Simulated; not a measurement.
{"formula": "K2PbMnBr6", "space_group": "R-3", "property": "band gap", "method": {"name": "HSE06, without phonons or spin–orbit coupling, but for the values that name the coupling", "program": "dft", "known_error": "In our tests on 44 magnetic insulators of 3d metals, HSE06 missed the measured gap, mostly an edge of absorption, by 0.7 eV on average, and was usually too wide."}, "notes": ["Whether the gap is direct is judged in the zone of the magnetic cell, which is twice as large as the crystal's primitive cell and folds its bands.", "Excitations within a partly filled d shell can absorb light far below this gap.", "That is with the moments along c, and is only an estimate, since a magnet's band edges may be other states in the two methods.", "The remaining notes are on the crystal's structure and ground state.", "r²SCAN+U+rVV10 can choose the wrong magnetic order, or give one to a crystal that really has none."], "values": {"band_gap_eV": 3.88, "gap_type": "indirect", "least_direct_gap_eV": 3.92, "band_gap_with_spin_orbit_eV": 3.36, "sizes_of_the_largest_moments_within_atomic_spheres_μB": {"Mn": 4.55}}, "structure": {"cell": {"a": 7.867, "c": 18.488}, "sites": [["K", "6c", 0, 0, 0.2729], ["Pb", "3a", 0, 0, 0], ["Mn", "3b", 0, 0, 0.5], ["Br", "18f", 0.026, 0.4196, 0.2485]], "relaxed_in": "r²SCAN+U+rVV10 (U = 1.7 eV on Mn)", "starting_structure": "a calculated one from the Alexandria database"}, "ground_state": {"method": "r²SCAN+U+rVV10", "program": "dft", "energy_above_hull_meV_per_atom": 45, "band_gap_eV": 3.42, "band_gap_with_spin_orbit_eV": 2.89, "magnetic_order": "antiferromagnetic"}, "notes_on_the_results": {"notes": ["The gap with spin–orbit coupling is HSE06's, less the 0.52 eV that the coupling takes from the gap in r²SCAN+U+rVV10 on this structure."]}, "run_times": {"this_property": ["HSE06 single point with band energies (20 atoms, 12 k-points, bands at 7 k-points, spin-polarised): 41 s on 32 vCPUs (Intel Xeon).", "PBEsol+U single point (20 atoms, 4 k-points, spin-polarised): 9 s on 4 vCPUs (AMD EPYC).", "HSE06 single point (20 atoms, 12 k-points, spin-polarised): 25 s on 32 vCPUs (Intel Xeon).", "Together these used 36 vCPU-minutes."]}}